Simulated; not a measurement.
{"formula": "GdZnTl", "space_group": "P6_3/mmc", "property": "phonon-limited electrical resistivity", "method": {"name": "An attempt at harmonic phonons and their coupling to each spin's electrons by linear response in PBEsol, without spin–orbit coupling", "program": "dft", "known_error": "It leaves out magnons and disorder of the spins, and in our tests it gave 0.24 to 0.79 times the measured resistivities of seven magnets that are ordered at 300 K, and Fe's current a polarisation of 21%, against 77% measured in a film (arXiv:2412.20531), but no crystal in those tests has f electrons among its bands."}, "notes": ["It's in PBEsol since we don't run r²SCAN's linear response on magnets.", "The remaining notes are on the crystal's structure and ground state.", "A real form can lie above another if it is made at high pressure or temperature. DFT can also misrank two forms, as r²SCAN puts rutile above anatase, and hcp Co above bcc.", "r²SCAN can choose the wrong magnetic order in a metal."], "caution": "The crystal's structure or ground state is in some doubt; see the notes after the results.", "values": {"resistivity_300K_microohm_cm": null}, "structure": {"cell": {"a": 4.704, "c": 7.272}, "sites": [["Gd", "2a", 0, 0, 0], ["Zn", "2c", "1/3", "2/3", 0.25], ["Tl", "2d", "1/3", "2/3", 0.75]], "relaxed_in": "r²SCAN", "starting_structure": "a calculated one from the Materials Project"}, "ground_state": {"method": "r²SCAN", "program": "dft", "energy_above_hull_meV_per_atom": 40, "magnetic_order": "ferromagnetic", "kind_of_order_is_decided_in_this_method": false}, "notes_on_the_results": {"notes": ["No value is given. In PBEsol it has an imaginary harmonic phonon, of 10.2i meV at Γ. In this magnetic order the crystal may distort, or be held by its atoms' own motion, or the functional may be wrong. In that phonon, Zn has 88% of the atoms' mean square displacement and Tl 12%. That displacement is 100% along c. Of the mean square motion between Zn and its nearest neighbours (Tl), nearly all is across the bonds. The run stops at the first phonon past about 2.5i meV, so any that it hadn't reached may be more strongly imaginary. For the linear response, the crystal was first relaxed again in PBEsol, where its volume is 2.9% smaller. The moments within its atoms' spheres are 3% below the ground state's, and its net moment is 7.32 μB per formula unit, against the ground state's 7.50. PBEsol treats the f electrons of Gd as ordinary band electrons, which is wrong where they are nearly localised.", "The remaining notes are on the crystal's structure and ground state.", "The crystal lies 40 meV per atom above another structure of this formula, one from OQMD in space group P6_3mc.", "The magnetic order is undecided, since the lowest states are too close to rank with confidence."]}, "run_times": {"this_property": ["PBEsol single point, 2 runs (6 atoms, spin-polarised): 7 s (100 k-points) and 16 s (847 k-points) on 4 vCPUs (AMD EPYC).", "PBEsol relaxation (6 atoms, 320 k-points, spin-polarised, 5 steps): 16 s on 4 vCPUs (AMD EPYC).", "PBEsol DFPT electron–phonon coupling with its ground state and Boltzmann resistivity, stopped early after an imaginary phonon (6 atoms, 144 k-points, 18-point q-mesh, spin-polarised): 46 s on 60 vCPUs (Intel Xeon).", "Together these used 49 vCPU-minutes."]}}